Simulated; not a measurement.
{"formula": "Zn3BeO4", "space_group": "Pmn2_1", "property": "Raman spectrum", "method": {"name": "harmonic modes at Γ, from force constants, Born charges and Raman tensors by perturbation theory in r²SCAN, with Placzek's formula for a powder's areas at 532 nm and 300 K, off resonance", "program": "The DFT code, with our own scripts for the modes, their symmetries and their areas", "known_error": "In our tests on 40 insulators, half of 110 measured Raman lines were met within 1.4%, and nine in ten within 7%; the line of largest area was the one that is measured strongest in 8 of 10 crystals (whose spectra we took from memory), and no efficiency was set against a measured one."}, "notes": ["Strongest means of largest area. Widths aren't calculated, and a narrow line may stand taller.", "Only a few kinds of bond are examined in naming a mode's motion, so it may also stretch others.", "The remaining notes are on the crystal's structure and ground state.", "The gap of an oxide of Zn, Cd, In or tetravalent Sn in r²SCAN is often half the real one."], "caution": "Some of these results are doubtful; see the notes after them.", "structure": {"cell": {"a": 6.163, "b": 5.35, "c": 5.011}, "sites": [["Zn", "2a", 0, 0.1536, 0], ["Zn", "4b", 0.2476, 0.3283, 0.4979], ["Be", "2a", 0, 0.8273, 0.4966], ["O", "2a", 0, 0.1199, 0.6066], ["O", "2a", 0, 0.8229, 0.1689], ["O", "4b", 0.2231, 0.6817, 0.6047]], "relaxed_in": "r²SCAN", "starting_structure": "a calculated one from the Alexandria database"}, "values": {"lines_allowed_by_symmetry": 45, "strongest_line_cm-1": 614, "strongest_line_percent_of_area": 31, "strongest_line_efficiency_1e-9_per_cm_per_sr": 39, "total_efficiency_1e-9_per_cm_per_sr": 130, "lines": [{"frequency_cm-1": 98, "symmetry": "A2", "area_percent_of_strongest": 10, "kinetic_energy_and_motion": "Zn 87%"}, {"frequency_cm-1": 107, "symmetry": "A1", "area_percent_of_strongest": 7, "kinetic_energy_and_motion": "Zn 87%"}, {"frequency_cm-1": 120, "symmetry": "A2", "area_percent_of_strongest": "<1", "kinetic_energy_and_motion": "Zn 81%, O 16%"}, {"frequency_cm-1": 136, "symmetry": "B2", "area_percent_of_strongest": 4, "kinetic_energy_and_motion": "Zn 93%"}, {"frequency_cm-1": 136, "symmetry": "B1", "area_percent_of_strongest": "<1", "kinetic_energy_and_motion": "Zn 90%"}, {"frequency_cm-1": 139, "symmetry": "A2", "area_percent_of_strongest": "<1", "kinetic_energy_and_motion": "Zn 90%"}, {"frequency_cm-1": 159, "symmetry": "B1", "area_percent_of_strongest": "<1", "kinetic_energy_and_motion": "Zn 92%"}, {"frequency_cm-1": 164, "symmetry": "A1", "area_percent_of_strongest": 1, "kinetic_energy_and_motion": "Zn 86%"}, {"frequency_cm-1": 182, "symmetry": "A2", "area_percent_of_strongest": 5, "kinetic_energy_and_motion": "Zn 95%"}, {"frequency_cm-1": 188, "symmetry": "B2", "area_percent_of_strongest": "<1", "kinetic_energy_and_motion": "Zn 77%, O 17%"}, {"frequency_cm-1": 194, "symmetry": "B1", "area_percent_of_strongest": 4, "kinetic_energy_and_motion": "Zn 94%"}, {"frequency_cm-1": 196, "symmetry": "A1", "area_percent_of_strongest": "<1", "kinetic_energy_and_motion": "Zn 91%"}, {"frequency_cm-1": 197, "symmetry": "B2", "area_percent_of_strongest": 1, "kinetic_energy_and_motion": "Zn 91%"}, {"frequency_cm-1": 219, "symmetry": "A1", "area_percent_of_strongest": 4, "kinetic_energy_and_motion": "Zn 92%"}, {"frequency_cm-1": 227, "symmetry": "B2", "area_percent_of_strongest": "<1", "kinetic_energy_and_motion": "Zn 95%"}, {"frequency_cm-1": 349, "symmetry": "B1", "area_percent_of_strongest": 2, "kinetic_energy_and_motion": "O 63%, Zn 29%; shifts BeO₄ groups"}, {"frequency_cm-1": 350, "symmetry": "A1", "area_percent_of_strongest": 6, "kinetic_energy_and_motion": "O 61%, Zn 31%; shifts BeO₄ groups"}, {"frequency_cm-1": 358, "symmetry": "B2", "area_percent_of_strongest": 2, "kinetic_energy_and_motion": "O 65%, Zn 26%; shifts BeO₄ groups"}, {"frequency_cm-1": 372, "symmetry": "A2", "area_percent_of_strongest": 5, "kinetic_energy_and_motion": "O 71%, Zn 19%; shifts BeO₄ groups"}, {"frequency_cm-1": 408, "symmetry": "A1", "area_percent_of_strongest": 6, "kinetic_energy_and_motion": "O 67%, Zn 20%; shifts BeO₄ groups"}, {"frequency_cm-1": 419, "symmetry": "B2", "area_percent_of_strongest": "<1", "kinetic_energy_and_motion": "O 67%, Zn 22%; shifts BeO₄ groups"}, {"frequency_cm-1": 428, "symmetry": "A2", "area_percent_of_strongest": 3, "kinetic_energy_and_motion": "O 88%; turns BeO₄ groups"}, {"frequency_cm-1": 440, "symmetry": "A1", "area_percent_of_strongest": 9, "kinetic_energy_and_motion": "O 88%; turns BeO₄ groups"}, {"frequency_cm-1": 446, "symmetry": "B2", "area_percent_of_strongest": 3, "kinetic_energy_and_motion": "O 90%; turns BeO₄ groups"}, {"frequency_cm-1": 455, "symmetry": "A2", "area_percent_of_strongest": "<1", "kinetic_energy_and_motion": "O 89%; turns BeO₄ groups"}, {"frequency_cm-1": 456, "symmetry": "B1", "area_percent_of_strongest": "<1", "kinetic_energy_and_motion": "O 90%; turns BeO₄ groups"}, {"frequency_cm-1": 497, "symmetry": "A2", "area_percent_of_strongest": 18, "kinetic_energy_and_motion": "O 90%; bends BeO₄ groups"}, {"frequency_cm-1": 498, "symmetry": "B1", "area_percent_of_strongest": 3, "kinetic_energy_and_motion": "O 97%; turns BeO₄ groups"}, {"frequency_cm-1": 499, "symmetry": "A1", "area_percent_of_strongest": 4, "kinetic_energy_and_motion": "O 96%; bends BeO₄ groups"}, {"frequency_cm-1": 517, "symmetry": "B2", "area_percent_of_strongest": 6, "kinetic_energy_and_motion": "O 93%; bends BeO₄ groups"}, {"frequency_cm-1": 519, "symmetry": "B1", "area_percent_of_strongest": 2, "kinetic_energy_and_motion": "O 95%; bends BeO₄ groups"}, {"frequency_cm-1": 530, "symmetry": "A1", "area_percent_of_strongest": 17, "kinetic_energy_and_motion": "O 94%; bends BeO₄ groups"}, {"frequency_cm-1": 536, "symmetry": "B2", "area_percent_of_strongest": 4, "kinetic_energy_and_motion": "O 92%; bends BeO₄ groups"}, {"frequency_cm-1": 554, "symmetry": "B1", "area_percent_of_strongest": 7, "kinetic_energy_and_motion": "O 95%; bends BeO₄ groups"}, {"frequency_cm-1": 562, "symmetry": "A1", "area_percent_of_strongest": 21, "kinetic_energy_and_motion": "O 92%; bends BeO₄ groups"}, {"frequency_cm-1": 562, "symmetry": "A2", "area_percent_of_strongest": 3, "kinetic_energy_and_motion": "O 88%; stretches Zn–O"}, {"frequency_cm-1": 572, "symmetry": "B2", "area_percent_of_strongest": "<1", "kinetic_energy_and_motion": "O 96%; bends BeO₄ groups"}, {"frequency_cm-1": 614, "symmetry": "A1", "area_percent_of_strongest": 100, "kinetic_energy_and_motion": "O 98%; stretches Be–O symmetrically"}, {"frequency_cm-1": 629, "symmetry": "B2", "area_percent_of_strongest": "<1", "kinetic_energy_and_motion": "O 97%; stretches Be–O symmetrically"}, {"frequency_cm-1": 649, "symmetry": "B1", "area_percent_of_strongest": 5, "kinetic_energy_and_motion": "Be 87%; stretches Be–O antisymmetrically"}, {"frequency_cm-1": 680, "symmetry": "A1", "area_percent_of_strongest": 25, "kinetic_energy_and_motion": "Be 78%, O 21%; stretches Be–O antisymmetrically"}, {"frequency_cm-1": 694, "symmetry": "B2", "area_percent_of_strongest": 5, "kinetic_energy_and_motion": "Be 80%, O 20%; stretches Be–O antisymmetrically"}, {"frequency_cm-1": 700, "symmetry": "A1", "area_percent_of_strongest": 8, "kinetic_energy_and_motion": "Be 80%, O 20%; stretches Be–O antisymmetrically"}, {"frequency_cm-1": 707, "symmetry": "A2", "area_percent_of_strongest": 17, "kinetic_energy_and_motion": "Be 68%, O 31%; stretches Be–O antisymmetrically"}, {"frequency_cm-1": 721, "symmetry": "B2", "area_percent_of_strongest": "<1", "kinetic_energy_and_motion": "Be 81%, O 19%; stretches Be–O antisymmetrically"}], "optical_modes_by_where_symmetry_allows_them": {"Raman": "10A2", "Raman and infrared": "13A1 + 9B1 + 13B2"}, "mean_electronic_permittivity": 3.83}, "ground_state": {"method": "r²SCAN", "program": "dft", "energy_above_hull_meV_per_atom": 23, "magnetic_order": "none"}, "notes_on_the_results": {"notes": ["In the vibration at 614 cm⁻¹, with the largest move of an atom taken as 0.1 Å, the first-order changes of length include +0.06 to +0.13 Å for Be–O (1.64 to 1.67 Å long, and changing most at 1.66) and −0.05 to −0.01 Å for Zn–O (1.95 to 1.99 Å long, and changing most at 1.95).", "For the three strongest lines, the sites with at least 15% of the kinetic energy are: O3 (36%), O1 (35%) and O2 (26%) in the A1 line at 614 cm⁻¹; Be (78%) in the A1 line at 680 cm⁻¹; O3 (44%), O2 (30%) and O1 (18%) in the A1 line at 562 cm⁻¹. An element's sites are numbered in the structure's order.", "With a least direct gap of only 2.22 eV in r²SCAN, the Raman strengths are rough, and in our test a gap of 1.2 eV gave ZnO the wrong strongest line. They grow fast as a gap narrows, so any error in the gap shows in them, and a laser of 2.33 eV that is near the real gap, or above it, gives other strengths, by resonance.", "Polar modes are given at their transverse frequencies, with only the Raman area that is scattered within about 15 cm⁻¹ of those. Their longitudinal and oblique waves scatter at other frequencies, up to 811 cm⁻¹, and are left out of the lines, the total and the shares.", "A separate calculation of its harmonic spectrum, by frozen waves, found no imaginary mode at its own wavevectors.", "The remaining notes are on the crystal's structure and ground state.", "Learned potentials relaxed some other structures of this formula and put them higher, and DFT didn't calculate them, so one may still be lower."]}, "run_times": {"this_property": ["r²SCAN DFPT Γ-point phonons, permittivity and Born charges with their ground state (16 atoms, 96 k-points, further k-points of its own for the field's response): 62 s on 16 vCPUs (AMD EPYC).", "r²SCAN DFPT Raman tensors and χ⁽²⁾ with their ground state (16 atoms, 100 k-points, 252-point k-mesh for the density and further k-points of its own for the field's response): 3.5 min on 16 vCPUs (AMD EPYC).", "Together these used 72 vCPU-minutes."]}}